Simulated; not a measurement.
{"step": "MoO2I2* → MoO2I* + I*", "covered_by": "I*, 6 in the cell, or 5.3 a nm²", "face": "Mo(110)", "about": "Part of a network of reactions for the thermal atomic layer deposition of Mo on itself. The slab was cut from the crystal at rev-vdW-DF2's lattice (a = 3.149 Å), and is 6.7 Å thick, with its lowest 50% of atoms held. In rev-vdW-DF2's tests of this slab with Cl, CO and an adatom, a finer k-mesh than the energies' moved an energy of adsorption by up to 0.03 eV (1.5%), a wider cell (where the site was the same) by 0.02 eV (0.8%), and more held layers by 0.02 eV (0.9%), where the percentages are of those energies' mean size. ", "method": "Plane-wave PAW DFT in our DFT code. rev-vdW-DF2 made the structures and vibrations, from starts that learned potentials proposed, and r²SCAN+rVV10, optB88-vdW and RPBE are single points on those structures. optB88-vdW is close kin to rev-vdW-DF2, so their agreement shows little. RPBE has no dispersion, so it binds large fragments too weakly, to the slab and to each other. A star marks what is adsorbed. Energies are electronic, with no zero-point energy unless they say so. PET-MAD ran with D3 dispersion. The slab is Mo64, with its lowest 32 atoms held, in a cell of 1.12 nm² by 25 Å, with a dipole correction. Its k-mesh is 2×2 shifted for structures and 3×3 for energies, which are extrapolated from a Gaussian smearing of 0.2 eV. Each energy had a search for lower electronic states. rev-vdW-DF2's also tested for a magnet, and the other methods have spin only where it found one. In a bond or a structure the slab's atoms are marked (s) and the layer's (l), and z is from the slab's highest atom under the layer alone. Atoms count as bonded within 1.22 times the sum of their covalent radii plus 0.1 Å, and hollows of different stacking aren't told apart. Wavenumbers are with the slab held still, so by the reduced mass the stretch of a bond to one of its atoms is too low, by up to about half where that atom is much the lighter. The layer is held still too, so the stretch of a heavy atom's bond to one of its light atoms can be several times too low. The layer's copies are spectators, and whatever the equation names is added to them. Every structure has that same count, which stay whole on the slab but are arranged anew, and its energy is taken against the layer alone, as its own search arranged it, which needn't be the lowest way. What is added can squeeze the spectators into the rest of a small cell, which can cost more than on a wide face at this coverage. Only a metal atom that is added, bare or in a complex, may bond to spectators, and not if one of its ligands is their like. Any other bond to one counts as another species, and so as another step. Whether such a layer would form, or last at a process's temperature, isn't tested here. Each reactant and product is at its lowest found, in a cell of its own with the whole layer. But MoO2I2* was sought by landing the free molecule, so a lower form may lie behind a barrier. A path may pass through such a form, and the values still count from the given one.", "the_layer_alone_in_rev-vdW-DF2": {"copies_by_their_bonds": {"I to 3 Mo": 6}}, "search": "The learned potential PET-MAD began 18 scans and 40 guesses with the bonds half made, tried tops in 80 further arrangements of the spectators, and refined the lowest. DFT tried 1 of its lowest paths, and a lower one may exist. Moves between sites, of the spectators too, are taken to be faster than the step.", "known_errors": ["Against 15 barriers of small molecules on Ru, Rh, Ir and NiAl, derived from measurements (three are those of functionals that match molecular beams, one of them RPBE), the mean absolute error was 0.41 eV (46% of the mean size) in rev-vdW-DF2, 0.50 (55%) in r²SCAN+rVV10, 0.35 (39%) in optB88-vdW and 0.16 (18%) in RPBE. On average rev-vdW-DF2 put the 7 from the gas 0.56 eV (77%) too low, the 5 splittings on the surface 0.29 eV (31%) too low and the 3 recombinations 0.28 eV (22%) too high. In rev-vdW-DF2, 29 differences between them of over 0.2 eV (0.87 on average) were 58% off, and 86% had the right sign. So rev-vdW-DF2 missed our pass mark (0.2 eV and 25%, with differences under 50% off and 85% right in sign). RPBE met it. Trends between faces are barely tested. No measured case had a halogen, a precursor or a large ligand, or was on Mo or a silicide.", "In all 26 whole reactions that were checked against tabulated enthalpies (of metal halides, carbonyls and RuO₄), all four methods put the way from the gaseous precursor to the film too far uphill, by a mean 1.6 to 1.9 eV a molecule (47% to 57% of the mean size). Their spread doesn't show this error, and how it's shared among the steps is unknown.", "That check is of clean faces. Among spectators only two values were checked, water's binding among O on Ru and CO's barrier to burning among O on Rh (with 0.44 of a layer, against the measured 0.5), and the mean absolute error was 0.18 eV (20% of the mean size) in rev-vdW-DF2, 0.33 (37%) in r²SCAN+rVV10, 0.18 (21%) in optB88-vdW and 0.27 (30%) in RPBE. These are too few for a pass.", "A lower arrangement may exist. A fragment that is no step's reactant has seldom had such a start.", "Of 161 random states and tops on covered faces, a search twice as long from another seed found one lower by over 0.1 eV for 29 (18%), by 1.12 eV at most, and only a higher one for 25. It found one for 1 of the 2 that had none.", "In 14 random cases with no spin in the narrower cells, VASP's r²SCAN+rVV10 gave the saddles' heights over their two ends within 0.008 eV of this program's on average (1.0% of their mean size), and 0.04 eV at worst."], "outcome": "On the lowest proposed path DFT found no saddle, and its products relaxed straight back to the reactants. The path may rise further, so the barrier is a lower bound for it. The top is no stationary point: DFT relaxed it with its reacting coordinates held where PET-MAD's path was highest, and with springs on any other bond within the adsorbate that was about to part.", "top_above_the_reactants_eV": {"covered": {"rev-vdW-DF2": 0.59, "r²SCAN+rVV10": 0.64, "optB88-vdW": 0.62, "RPBE": 0.51, "range": "0.13 eV, 22% of their mean size (0.05 eV without RPBE)"}, "clean": {"rev-vdW-DF2": 0.35, "r²SCAN+rVV10": 0.39, "optB88-vdW": 0.29, "RPBE": 0.33}}, "top_above_the_free_molecule_eV": {"covered": {"rev-vdW-DF2": -2.63, "r²SCAN+rVV10": -3.06, "optB88-vdW": -2.54, "RPBE": 0.15, "range": "3.21 eV, 153% of their mean size (0.52 eV without RPBE)", "signs": "differ, but only by RPBE's"}, "clean": {"rev-vdW-DF2": -5.93, "r²SCAN+rVV10": -6.62, "optB88-vdW": -5.85, "RPBE": -3.69}}, "entrance": "PET-MAD pressed the molecule through the layer onto the slab and lifted it off in several ways, and DFT relaxed only the highest point of the lowest one or two, with the height of its centre held and springs that keep its bonds from stretching far, which can raise it. A point whose layer then moved by over 0.8 Å is passed over, so the easiest way in may be lower. It lay 2.9 Å from the slab, and at -0.55 eV against the free molecule in rev-vdW-DF2. So no clear barrier over the gas was seen, but the potential may hide one further in. The layer moved by up to 0.6 Å in that relaxation, so a point further in may lie higher.", "rates": {"about": "By transition-state theory, at kT/h over the highest in free energy of the top and the two sides, with no tunnelling, diffusion or count of equivalent paths. Where two fragments meet, a constant is per site, and is to be multiplied by both coverages. The adsorbate's atoms vibrate harmonically on a rigid slab, with imaginary modes and those under 50 cm⁻¹ raised to that, which understates the entropy of what is loosely bound. They leave out the layer's own vibrations and the entropy of its arrangements. The products apart have no energy here, so no rise to them is counted.", "°C": [200, 300, 400], "forward": {"rev-vdW-DF2_zero_point_change_to_the_top_eV": -0.01, "rev-vdW-DF2_prefactor_over_the_top_at_300_°C_per_s": "2.8e+12", "log10_rate_constant_per_s": {"rev-vdW-DF2": [6.3, 7.4, 8.1], "r²SCAN+rVV10": [5.7, 6.9, 7.7], "optB88-vdW": [6.0, 7.1, 7.9], "RPBE": [7.1, 8.1, 8.7], "range": [1.4, 1.2, 1.0], "range_without_RPBE": [0.6, 0.5, 0.4]}}, "from_the_gas": {"about": "Of an ideal gas that is trapped at every collision, and then either leaves or takes this step, on 15 sites a nm². It assumes a free way to where the path begins, which may be a ready hole in the layer, so the real chance may be orders of magnitude lower.", "collisions_per_site_and_s_at_10_Pa": [4100.0, 3800.0, 3500.0], "log10_chance_per_collision_if_the_way_in_is_free": {"rev-vdW-DF2": [0.0, 0.0, 0.0], "r²SCAN+rVV10": [0.0, 0.0, 0.0], "optB88-vdW": [0.0, 0.0, 0.0], "RPBE": [-8.7, -8.2, -7.9], "range": [8.7, 8.2, 7.9], "range_without_RPBE": [0.0, 0.0, 0.0]}}}, "in_rev-vdW-DF2": {"apart": {"MoO2I2*": "Mo to 4 Mo; I to 2 Mo; O to 3 Mo (×2)", "I*": "I to 3 Mo"}, "along_the_path": {"before": {"eV_against_the_top_on_the_structures_mesh": -0.58, "parting_Mo1–I3_Å": 2.79, "bonded": "Mo to 4 Mo; I to 2 Mo; O to 3 Mo (×2)"}, "top": {"eV_against_the_top_on_the_structures_mesh": 0.0, "parting_Mo1–I3_Å": 3.7, "bonded": "Mo to 4 Mo; I to 3 Mo; O to 2 Mo; O to 3 Mo"}}, "at_the_top": {"bonds_to_the_slab_Å": {"Mo1–Mo(s)": [2.37, 2.68, 3.08, 3.33], "I3–Mo(s)": [2.84, 2.88, 2.92], "O4–Mo(s)": [2.06, 2.08], "O5–Mo(s)": [2.1, 2.17, 2.18]}, "own_bonds_Å": {"Mo1–I2": 2.67, "Mo1–O4": 1.95, "Mo1–O5": 2.0}, "bader_charge_e": -1.87, "bader_charges_e": {"Mo1": 1.07, "I2": -0.44, "I3": -0.32, "O4": -1.06, "O5": -1.11}, "work_function_eV": {"the_layer_alone": 4.17, "with_it": 4.58}, "wavenumbers_cm-1": "19 44 63 77 93 107 113 147 251 300 346 363 425 529 544", "to_the_nearest_spectators_Å": ["O4–I(l) 3.03", "I3–I(l) 3.49", "I3–I(l) 3.62"], "structure_Å": "Mo1 0.00 0.00 1.92; I2 0.17 -1.17 4.32; I3 3.61 0.67 2.37; O4 0.89 1.68 1.49; O5 -1.77 0.66 1.26; Mo(s) -2.16 -1.07 0.01; Mo(s) 0.52 -1.16 -0.07; Mo(s) -0.43 1.67 -0.13; Mo(s) 2.29 1.46 -0.01; Mo(s) 5.06 1.52 0.03; Mo(s) 3.26 -1.07 0.06; Mo(s) -3.12 1.54 -0.08; I(l) -0.84 3.85 2.70; I(l) 6.66 2.38 2.31; I(l) 3.20 -2.92 2.24"}}, "doubts": ["Some of these results are doubtful; see the notes after them."], "notes_on_the_results": {"doubts": ["On PET-MAD 109 of 112 starts of MoO2I2* on the clean face broke up, so it may split as it lands. Its state is only the lowest that stayed whole."]}, "run_times": ["a search for a fragment's layers with the learned potential PET-MAD (74 atoms): 528 s on 16 vCPUs (AMD EPYC).", "anneals by molecular dynamics, and relaxations with a learned potential, and not DFT (70 atoms): 91 s on one shared H100.", "relaxations with a learned potential, and not DFT (70 atoms): 1 s on one shared H100.", "rev-vdW-DF2 relaxation of a slab in our DFT code, 5 runs (70 atoms): 46 to 141 s each on 16 vCPUs (AMD EPYC, Intel Xeon).", "rev-vdW-DF2 single point on a slab in our DFT code, with a search for lower electronic states, 4 runs (70 to 75 atoms): 30 to 506 s each on 16 vCPUs (AMD EPYC).", "a search for a fragment's poses with the learned potential PET-MAD (69 atoms): 658 s on 16 vCPUs (AMD EPYC).", "a search for a step's saddles with the learned potential PET-MAD, 2 runs (69 to 75 atoms): 594 to 820 s each on 16 vCPUs (AMD EPYC, Intel Xeon).", "a search for a fragment's poses among spectators with the learned potential PET-MAD (75 atoms): 395 s on 16 vCPUs (Intel Xeon).", "rev-vdW-DF2 search for a saddle and its ends in our DFT code, with the learned potential PET-MAD choosing the steps (75 atoms): 873 s on 16 vCPUs (AMD EPYC).", "r²SCAN+rVV10 single point on a slab in our DFT code, with a search for lower electronic states, 2 runs (70 to 75 atoms): 309 to 316 s each on 16 vCPUs (AMD EPYC, Intel Xeon).", "optB88-vdW single point on a slab in our DFT code, with a search for lower electronic states, 2 runs (70 to 75 atoms): 89 to 159 s each on 16 vCPUs (Intel Xeon).", "RPBE single point on a slab in our DFT code, with a search for lower electronic states, 2 runs (70 to 75 atoms): 51 to 58 s each on 16 vCPUs (AMD EPYC).", "rev-vdW-DF2 force constants of an adsorbate by finite differences in our DFT code (75 atoms): 867 s on 16 vCPUs (Intel Xeon)."]}